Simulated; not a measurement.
{"formula": "YFeC", "space_group": "P4_2/mmc", "property": "altermagnetism and spin splitting", "method": {"name": "r²SCAN", "program": "dft", "known_error": "Its classing of a given order agreed with a second analysis for all 137 antiferromagnets in our tests, so it is as sure as the calculated order and structure."}, "notes": ["In the calculated order, spins are opposed in half of the Fe–Fe pairs at 3.47 Å and in half at 3.72 Å. The real crystal's pattern can be another.", "The remaining notes are on the crystal's structure and ground state.", "r²SCAN puts the magnetic metals Cr, Fe and Co too low in energy beside many of their compounds, so one that has been made can seem unstable, most of all where that element is among its competing phases.", "r²SCAN can give a metal moments that are too large, or that the real one lacks, and can choose the wrong order."], "values": {"is_altermagnet": false, "largest_spin_moment_within_a_sphere_μB": 2.13, "best_other_order_less_best_altermagnet_meV_per_magnetic_atom": null}, "structure": {"cell": {"a": 3.717, "c": 6.932}, "sites": [["Y", "2e", 0, 0, 0.25], ["Fe", "2b", 0.5, 0.5, 0], ["C", "2c", 0, 0.5, 0]], "relaxed_in": "r²SCAN", "starting_structure": "a guess, made by putting other elements into another crystal's structure, and relaxing or resizing it with learned potentials"}, "ground_state": {"method": "r²SCAN", "program": "dft", "energy_above_hull_meV_per_atom": 26, "magnetic_order": "antiferromagnetic"}, "notes_on_the_results": {"notes": ["It isn't an altermagnet, since a translation takes one spin's atoms to the other's, which makes the two spins' bands the same at every k-point.", "The remaining notes are on the crystal's structure and ground state.", "The search for the ground state also went on from the structure and moments of another calculation of this crystal, which had ended lower than its usual starts, and whose times aren't counted here. That calculation began from its own structure, in space group P4_2/mmc, which may have been a measured one."]}}